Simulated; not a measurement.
{"formula": "Ba2AgAl4Ge3", "space_group": "P-4m2", "property": "plasma frequency and Fermi velocity", "method": {"name": "r²SCAN", "program": "The DFT code and BoltzTraP2 26.3.1", "known_error": "In our tests on 28 metals, its plasma frequencies missed the measured ones by 13% in the median and were mostly too high, most of all in the magnets Fe and FeSn, at 1.7 and 2.6 times the measured."}, "notes": ["BoltzTraP2 interpolated the bands from 10527 irreducible k-points. The sums over the Fermi surface are at 300 K, without spin–orbit coupling. The plasma frequency is Drude's, unscreened. All electrons are taken to have one mean free path λ, which isn't calculated. Correlations that make electrons heavier are left out."], "structure": {"cell": {"a": 4.65, "c": 10.602}, "sites": [["Ba", "2g", 0, 0.5, 0.2464], ["Ag", "1a", 0, 0, 0], ["Al", "1c", 0.5, 0.5, 0.5], ["Al", "1d", 0, 0, 0.5], ["Al", "2g", 0, 0.5, 0.8785], ["Ge", "1b", 0.5, 0.5, 0], ["Ge", "2g", 0, 0.5, 0.6233]], "relaxed_in": "r²SCAN", "starting_structure": "a calculated one from the Alexandria database"}, "values": {"plasma_frequency_eV": 3.47, "rms_fermi_velocity_1e5_m_per_s": 6.0, "resistivity_times_mean_free_path_1e-16_ohm_m2": 27.7, "lowest_plasma_frequency_eV": 1.52, "highest_plasma_frequency_eV": 4.11, "resistivity_times_mean_free_path_along_best_axis_1e-16_ohm_m2": 20.4, "resistivity_times_mean_free_path_along_worst_axis_1e-16_ohm_m2": 97.5}, "ground_state": {"method": "r²SCAN", "program": "dft", "energy_above_hull_meV_per_atom": 108, "magnetic_order": "none"}, "notes_on_the_results": {"notes": ["The plasma frequency is 4.11 eV in the ab plane and 1.52 along c, with a root mean square of 3.47. On their own k-mesh, these sums have 0.29 states per eV and atom at the Fermi level.", "The resistivity times λ is 20.4 × 10⁻¹⁶ Ω m² in the ab plane and 97.5 along c, with a harmonic mean of 27.7."]}, "run_times": {"this_property": ["r²SCAN single point with band energies (10 atoms, 196 k-points, bands at 40 k-points): 22 s on 4 vCPUs (AMD EPYC).", "r²SCAN single point with band energies, 19 runs (10 atoms, 196 k-points): from 14 s (bands at 228 k-points) to 62 s (bands at 1,754 k-points) on 16 vCPUs (AMD EPYC), summing to 11 min.", "BoltzTraP2, band interpolation and Boltzmann transport, 5 runs (10 atoms): from 4 s (5 bands, 40 irreducible k-points) to 22 s (6 bands, 1,470 irreducible k-points) on 4 vCPUs (AMD EPYC), summing to 43 s.", "BoltzTraP2, band interpolation and Boltzmann transport, 2 runs (10 atoms, 6 bands): 86 s (3,915 irreducible k-points) and 11 min (10,527 irreducible k-points) on 32 vCPUs.", "Together these used 9.7 vCPU-hours."]}}